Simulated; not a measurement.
{"formula": "Rb3CdPu2O9", "space_group": "Cm", "property": "relaxed structure and formation energy", "method": {"name": "r²SCAN", "program": "dft", "known_error": "On compounds of Pa to Cm in our tests, with or without rVV10, it missed over 50 measured formation enthalpies by 0.07 to 0.08 eV per atom and 147 volumes by 2.2% on average."}, "notes": ["A learned potential took the relaxation's first steps, and DFT finished it. No distortion of lower symmetry was looked for, except any that an order of spins or orbitals brings, so the crystal may be unstable against one.", "The values with spin–orbit coupling rest on a further run, with no atom moved and the spins started along c. All the others leave it out. With Pa to Cm we haven't tested the coupling's effect on the formation energy against measurement, and it can differ much between functionals and between programs.", "The hull is built from a list of measured and predicted phases of these elements, in the same method. Most of those were relaxed by a learned potential and then loosely by DFT, which in a few left the potential's cell as it was.", "In our tests the cohesive energies of Th to Cm missed by up to 1 eV per atom.", "The density takes Pu's mass number as 244.", "A label such as Rb1 counts that element's sites, in the structure's order.", "The formation energy is relative to bcc Rb, hcp Cd, distorted δ-Pu (not its usual form, antiferromagnetic in r²SCAN, unlike the real metal) and O₂ molecules.", "Our list of phases has no other structure of this formula, so none was compared.", "A partly filled 5f shell has several states in r²SCAN, and a calculation can end in one that is up to 0.1 eV per atom above the lowest, with another gap and another ranking of the magnetic orders. An order of the 5f electrons can distort a crystal far more here than it really does: in our tests it strained a cubic one by 3.5%.", "The moments on plutonium are the spins alone, without the orbital moment, which opposes the spin and is usually as large or larger. The real moments on plutonium, and their order, may be quite different, or they may vanish.", "Plutonium has no stable isotope, so this crystal is radioactive.", "Its gap is called direct or indirect in the zone of the magnetic cell, which is twice as large as the crystal's primitive cell and folds its bands. r²SCAN puts the filled 5f levels of plutonium too high and the empty ones too low, so the real gap may be much wider than r²SCAN's, as it was by 1.5 to 2 eV in our tests of three dioxides.", "With spin–orbit coupling a gap in r²SCAN is usually too narrow, so it needn't be nearer the real one than the gap without.", "r²SCAN can choose the wrong magnetic order, or give one to a crystal that really has none."], "caution": "Some of these results are doubtful; see the notes after them.", "values": {"formation_energy_eV_per_atom": -2.236, "energy_above_hull_meV_per_atom": 44, "cohesive_energy_eV_per_atom": 4.59, "band_gap_eV": 0.72, "gap_is_direct": false, "least_direct_gap_eV": 0.81, "density_g_per_cm3": 7.05, "volume_Å3_per_atom": 15.73, "magnetic_order": "antiferromagnetic", "kind_of_order_is_decided_in_this_method": true, "net_moment_μB_per_formula_unit": 0.0, "formation_energy_with_spin_orbit_eV_per_atom": -2.306, "band_gap_with_spin_orbit_eV": 0.56, "dimensions_of_bonding": 3, "is_polar": true, "nearest_neighbours_Å": {"Pu–O": 1.92, "Cd–O": 2.22, "Rb–O": 2.94}, "neighbours": {"Rb1": "12 O at 2.94 to 3.05 Å [RbO₁₂ cuboctahedron]", "Rb2 and Rb3": "12 O at 2.99 to 3.15 Å [RbO₁₂ cuboctahedron]", "Cd": "6 O at 2.22 to 2.43 Å [CdO₆ octahedron]", "Pu1": "6 O at 1.95 to 2.37 Å [PuO₆ octahedron, uneven bonds]", "Pu2": "6 O at 1.92 to 2.14 Å [PuO₆ octahedron, uneven bonds]", "O1, O3, O4 and O6": "1 Pu at 1.92 to 2.02 Å, 1 Cd at 2.22 to 2.43 Å and 4 Rb at 2.94 to 3.06 Å", "O2": "2 Pu at 1.96 and 2.37 Å (177° apart) and 4 Rb (3 at 3.03 and 1 at 3.15 Å)", "O5": "2 Pu at 2.12 and 2.14 Å (177° apart) and 4 Rb at 3.00 to 3.13 Å"}, "shortest_distances_of_other_pairs_Å": {"Rb–Pu": 3.64, "Rb–Cd": 3.64}, "lowest_mixture_of_other_formulas": [{"formula": "Rb2PuO4", "space_group": "I4/mmm", "share_of_atoms": 0.467, "formation_energy_eV_per_atom": -2.46, "structure_is_from": "the Materials Project"}, {"formula": "RbPuO4", "space_group": "P2_1/c", "share_of_atoms": 0.4, "formation_energy_eV_per_atom": -2.411, "structure_is_by_analogy": true}, {"formula": "CdO", "space_group": "Fm-3m", "share_of_atoms": 0.133, "formation_energy_eV_per_atom": -1.257, "structure_is_from": "the Materials Project"}], "energy_above_that_mixture_meV_per_atom": 44}, "structure": {"cell": {"a": 10.497, "b": 6.042, "c": 7.439, "beta": 90.56}, "sites": [["Rb", "2a", 0, 0, 0], ["Rb", "2a", 0.3314, 0, 0.656], ["Rb", "2a", 0.6647, 0, 0.3424], ["Cd", "2a", 0.0023, 0, 0.4963], ["Pu", "2a", 0.33, 0, 0.167], ["Pu", "2a", 0.6663, 0, 0.8344], ["O", "2a", 0.1699, 0, 0.3158], ["O", "2a", 0.5169, 0, 0.9912], ["O", "2a", 0.8148, 0, 0.6858], ["O", "4b", 0.087, 0.2683, 0.6837], ["O", "4b", 0.253, 0.2492, 0.9975], ["O", "4b", 0.4062, 0.231, 0.3163]], "relaxed_in": "r²SCAN", "before_relaxation": {"source": "a calculated one from the Alexandria database", "space_group": "P-3m1", "cell": {"a": 6.108, "c": 7.526}, "sites": [["Rb", "1a", 0, 0, 0], ["Rb", "2d", "1/3", "2/3", 0.344], ["Cd", "1b", 0, 0, 0.5], ["Pu", "2d", "1/3", "2/3", 0.8372], ["O", "3e", 0.5, 0, 0], ["O", "6i", 0.1795, 0.8205, 0.6864]]}}, "notes_on_the_results": {"notes": ["The crystal's relaxation began in space group P-3m1 with 15 atoms in the primitive cell, and didn't keep that symmetry.", "Through its 6 O, Cd shares corners with 6 Pu. Through its 6 O, each Pu shares corners with 3 Cd and 3 Pu (Pu–O–Pu 177°). That count leaves out Rb.", "The starting structure's symmetry leaves electrons in a partly filled degenerate level, so strains that split it were tried too, and led to this state.", "Spin–orbit coupling, which the search of orders leaves out, splits an f shell's levels by itself, so the real crystal may gain nothing by distorting.", "Its band edges weren't searched for again with spin–orbit coupling, so its gap with that may be too wide."]}, "run_times": {"relaxation_and_ground_state": ["The learned potential PET-OMat, first guess at the structure, which DFT may not use (15 atoms): 11 s on 4 vCPUs (AMD EPYC).", "r²SCAN single point, 14 runs (15 atoms): from 19 s (100 k-points, light settings) to 2.0 min (4×4×4 k-mesh, spin-polarised, light settings) on 4 vCPUs (Intel Xeon), summing to 14 min.", "r²SCAN single point, 35 runs (spin-polarised): from 14 s (30 atoms, 50 k-points, light settings) to 5.8 min (30 atoms, 72 k-points, light settings) on 16 vCPUs (Intel Xeon), summing to 43 min.", "r²SCAN relaxation, 7 runs (spin-polarised): from 65 s (15 atoms, 144 k-points, 6 steps) to 9.2 min (30 atoms, 45 k-points, 13 steps) on 16 vCPUs (Intel Xeon), summing to 32 min.", "r²SCAN single point with band energies, 3 runs (30 atoms, spin-polarised): from 55 s (36 k-points, bands at 12 k-points) to 7.1 min (72 k-points, bands at 111 k-points) on 16 vCPUs (Intel Xeon), summing to 11 min.", "r²SCAN+SOC single point with band energies (30 atoms, 36 k-points, bands at 12 k-points): 9.7 min on 16 vCPUs (Intel Xeon).", "Together these used 27 vCPU-hours."]}}